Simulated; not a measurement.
{"formula": "SiC", "space_group": "P3m1", "property": "band gap", "method": {"name": "HSE06, without phonons or spin–orbit coupling, but for the values that name the coupling", "program": "our DFT code", "known_error": "In our tests on 150 semiconductors to which it gave 1 to 4 eV, HSE06 missed the measured gap by 0.3 eV on average, and was up to about 1 eV too narrow in ionic ones."}, "caution": "The crystal's structure or ground state is in some doubt; see the notes after the results.", "values": {"band_gap_eV": 2.69, "gap_type": "indirect", "valence_top_at": "Γ", "conduction_bottom_at": "L", "least_direct_gap_eV": 3.9, "least_direct_gap_at": "M", "band_gap_with_spin_orbit_eV": 2.69}, "measured": ["Measured on SiC (6H, P63mc): band gap 2.9 eV.", "Measured on SiC (hexagonal, P63mc): band gap 2.86 eV (single crystal).", "Measured on SiC (2H, P63mc): band gap 3.33 eV.", "Measured on SiC (3C, F-43m): smallest direct gap 6.0 eV (298 K).", "Measured on SiC (3C, F-43m): smallest direct gap 5.8 eV (X5v-X1c critical point transition, assigned with band calculation, reflectivity)."], "structure": {"cell": {"a": 3.079, "c": 35.243}, "sites": [["Si", "1a", 0, 0, 0], ["Si", "1a", 0, 0, 0.143], ["Si", "1a", 0, 0, 0.3572], ["Si", "1a", 0, 0, 0.5714], ["Si", "1a", 0, 0, 0.7143], ["Si", "1b", "1/3", "2/3", 0.0715], ["Si", "1b", "1/3", "2/3", 0.2857], ["Si", "1b", "1/3", "2/3", 0.4286], ["Si", "1b", "1/3", "2/3", 0.6429], ["Si", "1b", "1/3", "2/3", 0.8572], ["Si", "1c", "2/3", "1/3", 0.2143], ["Si", "1c", "2/3", "1/3", 0.5], ["Si", "1c", "2/3", "1/3", 0.7857], ["Si", "1c", "2/3", "1/3", 0.9286], ["C", "1a", 0, 0, 0.0536], ["C", "1a", 0, 0, 0.1965], ["C", "1a", 0, 0, 0.4109], ["C", "1a", 0, 0, 0.6249], ["C", "1a", 0, 0, 0.7679], ["C", "1b", "1/3", "2/3", 0.1252], ["C", "1b", "1/3", "2/3", 0.3392], ["C", "1b", "1/3", "2/3", 0.4822], ["C", "1b", "1/3", "2/3", 0.6966], ["C", "1b", "1/3", "2/3", 0.9109], ["C", "1c", "2/3", "1/3", 0.2679], ["C", "1c", "2/3", "1/3", 0.5536], ["C", "1c", "2/3", "1/3", 0.8392], ["C", "1c", "2/3", "1/3", 0.9822]], "relaxed_in": "r²SCAN", "starting_structure": "a measured one from the Crystallography Open Database"}, "ground_state": {"method": "r²SCAN", "program": "our DFT code", "energy_above_hull_meV_per_atom": 0, "band_gap_eV": 2.17, "magnetic_order": "none"}, "notes_on_the_results": {"notes": ["Spin–orbit coupling doesn't change the gap in r²SCAN on this structure, and so is taken not to change HSE06's.", "The remaining notes are on the crystal's structure and ground state.", "Another structure of this formula is level with the crystal within the error of its estimate. The estimate rests on a stored DFT result in VASP's r²SCAN, shifted by a fit to the scale of our DFT code's r²SCAN. Only the shift depends on a structure that a learned potential relaxed."]}, "run_times": {"this_property": ["Our DFT code, HSE06 single point with band energies (28 atoms, 64 k-points, bands at 1 k-point): 41 s on 16 vCPUs (AMD EPYC).", "Our DFT code, r²SCAN+SOC single point with band energies (28 atoms, 64 k-points, with a search for the band edges over many further k-points): 25 s on 16 vCPUs (AMD EPYC).", "Together these used 18 vCPU-minutes.", "Of these, the runs added for a study of the band edges with spin–orbit coupling (methods run: r²SCAN+SOC) used 6.7 vCPU-minutes.", "A calculation may also rest on runs that weren't added for it."]}}